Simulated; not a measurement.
{"formula": "VWFe2", "space_group": "P4/mmm", "property": "orbital make-up of the electronic states", "method": {"name": "r²SCAN, with Löwdin's projections of the states", "program": "our DFT code", "known_error": "In our tests on 61 crystals, our DFT code and VASP agreed within 0.05 eV on a centre and 1 point on a share nine times in ten, but another choice of orbitals often changes a share by 10 to 60% of itself, and typically moves a centre by 0.1 eV, or by 0.3 for an early metal's d and 0.7 for a metal's p."}, "notes": ["Our DFT code projects the states on free atoms' orbitals, made orthogonal by Löwdin's method, and our own script averages over energy, so counts and shares are approximate.", "A shell's centre is the mean energy of the middle 80% of its filled states, over all its element's atoms, and its marks are the means around their 10% and 90% points. Its count includes its share of the bonds, so a formally empty shell has one too.", "Energies are from the Fermi level, and states are counted down to −12 eV, or −17 for V 3d and W 5d. A shell may have gaps between its marks, so its centre is a mean and needn't be a level. Weight in a distant band can pull a mark far out, and the centre too.", "Densities of states are of both spins, and are converged to about 5%, except beside narrow peaks and in dips. Those at the Fermi level are averaged over about 0.1 eV, so beside a steep edge they take in its tail.", "The rest of the states lies in shells that aren't named, such as most elements' outer s, or in no orbital, as between the atoms. Most metals' empty p shells aren't projected on, so their neighbours' counts and shares take in part of that weight.", "These states are calculated without spin–orbit coupling, which would split W 5d.", "The remaining notes are on the crystal's structure and ground state.", "r²SCAN puts the magnetic metals Cr, Fe and Co too low in energy beside many of their compounds, so one that has been made can seem unstable, most of all where that element is among its competing phases.", "r²SCAN can give a metal moments that are too large, or that the real one lacks, and can choose the wrong order."], "values": {"filled_shells": {"V 3d": {"electrons_per_atom": 3.9, "centre_eV": -2.23, "lower_mark_eV": -4.3, "upper_mark_eV": -0.6}, "W 5d": {"electrons_per_atom": 5.1, "centre_eV": -2.68, "lower_mark_eV": -5.0, "upper_mark_eV": -0.5}, "Fe 3d": {"electrons_per_atom": 6.7, "centre_eV": -2.8, "lower_mark_eV": -4.5, "upper_mark_eV": -0.9}}, "states_at_the_fermi_level_per_eV_per_atom": 0.79, "mean_states_per_eV_per_atom_in_ranges_from_the_fermi_level": {"−1.5 to 0 eV": 1.05, "−0.3 to 0 eV": 0.83, "0 to 0.3 eV": 0.54, "0 to 1.5 eV": 0.96}, "shares_at_the_fermi_level_percent": {"Fe 3d": 38, "W 5d": 26, "V 3d": 25, "the rest": 11}, "states_at_the_fermi_level_per_eV_per_atom_of_its_element": {"V 3d": 0.8, "W 5d": 0.82, "Fe 3d": 0.61}}, "structure": {"cell": {"a": 2.961, "c": 5.995}, "sites": [["V", "1a", 0, 0, 0], ["W", "1b", 0, 0, 0.5], ["Fe", "2h", 0.5, 0.5, 0.2355]], "relaxed_in": "r²SCAN", "starting_structure": "a calculated one from the Alexandria database"}, "ground_state": {"method": "r²SCAN", "program": "our DFT code", "energy_above_hull_meV_per_atom": 198, "magnetic_order": "ferrimagnetic"}, "notes_on_the_results": {"notes": ["Within 1.5 eV of the Fermi level the density of states, per eV and atom and averaged over about 0.1 eV, is highest (1.39) at −1.20 eV. Within 1.5 eV of the Fermi level it is lowest (0.42) at +0.25 eV."]}, "run_times": {"this_property": ["Our DFT code, r²SCAN single point with density of states (4 atoms, 864 k-points, 5,324-point k-mesh for the density of states, spin-polarised): 60 s on 4 vCPUs (AMD EPYC)."]}}